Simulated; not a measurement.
{"material": "amorphous Si₄₃H₃₆N₂₁ at 2.066 g/cm³", "family": "covalent amorphous films", "design": {"base": "Si", "second": "H", "second_percent": 36, "third": "N", "third_percent": 21, "fourth": null, "fourth_percent": 0, "packing": 88}, "nominal_atomic_percent": {"H": 36.0, "N": 21.0, "Si": 43.0}, "method": "One cell of this glass, which learned potentials quenched from the melt and DFT then relaxed. One cell's values scatter about the glass's. Springs hindered gas molecules from forming while it was hot, and where there is Si they also hinder any O from bonding to C or H. The density is an input. So fast a quench leaves far more dangling bonds than a real film has, and the composition may really crystallise or unmix. VASP then calculated the cells in r²SCAN+rVV10 at one k-point, without spin. A cell counts as relaxed if no force is over 0.15 eV/Å. A learned potential proposes how the ions follow a strain or a field, and directions in which it slides are pinned. That can leave one cell's modulus a fifth too high. The moduli are Voigt's averages, an upper bound. Neighbours are counted within 0.4 Å of the sum of their covalent radii but not across four-membered rings, and their means are over the atoms other than hydrogen. The mean bond length averages each kind of bond's median, and leaves out bonds to hydrogen. The formation energy is from the elements' crystals and molecules, whose runs had their own cutoff and k-meshes, with no correction. The electrons' responses are plain r²SCAN's. The spectrum is of independent electrons on a finer mesh, with the empty bands raised by HSE06's shift. The index is at 633 nm, from ε∞ in a finite field, with that spectrum's dispersion. A defect's absorption can pull a cell's index below √ε∞.", "check_against_measurements": {"summary": "Against measurements on deposited films, at their measured densities, this method's mean error, and its root-mean-square error in a change, were: Young's modulus 15% high and 31% (9 cases, and 4 with no value); index 31% high and 76% (10 cases, and 7 with no value); dielectric constant κ 4% low and 23% (13 cases, and 1 with no value). Over amorphous materials of all sorts, they were 1% high and 2% for 50 bond lengths, and 1% high and 13% for 53 coordination numbers. The index did no better than predicting no change. No formation energy or thermal conductivity was compared.", "properties": {"Young's modulus": {"bar": "missed, with an error in a change of 31%, against a bar of 22% and 143% for predicting no change", "least_change_taken_as_resolved": "37%"}, "dielectric constant κ": {"bar": "missed, with an error in a change of 23%, against a bar of 15% and 40% for predicting no change", "least_change_taken_as_resolved": "27%"}, "mean bond length": {"bar": "missed, with an error in a change of 2.7% among films, against a bar of 2% and 22% for predicting no change", "least_change_taken_as_resolved": "4%"}, "mean coordination number": {"bar": "missed, with an error in a change of 13% (15% among films), against a bar of 10% and 69% for predicting no change", "least_change_taken_as_resolved": "17%"}}, "failed": {"refractive index": "an error in a change of 76%, against a bar of 3.5% and 18% for predicting no change"}}, "atoms_in_the_cell": {"H": 48, "N": 28, "Si": 57}, "density_g_per_cm3": 2.066, "youngs_modulus_gpa": 72.723, "mean_coordination": 3.659, "mean_bond_length_angstrom": 1.978, "formation_energy_ev_per_atom": -0.329, "pressure_gpa": 2.104, "static_dielectric_constant": 7.618, "refractive_index": 2.457, "bulk_modulus_gpa": 50.883, "shear_modulus_gpa": 28.817, "electronic_dielectric_constant": 5.277, "hse06_gap_between_levels_at_gamma_ev": 1.842, "failures": [], "structure_from_the_learned_potential": {"cubic_cell_side_angstrom": 11.795, "positions_angstrom": {"H": [[1.889, 11.287, 2.58], [2.406, 8.066, 1.372], [10.156, 3.411, 5.753], [1.867, 6.35, 3.932], [2.971, 2.464, 2.514], [8.47, 7.128, 1.019], [9.089, 4.472, 7.501], [10.664, 10.14, 3.038], [0.836, 3.404, 0.167], [7.997, 4.442, 5.948], [4.304, 6.76, 2.103], [11.276, 5.25, 6.626], [3.434, 7.18, 6.826], [4.848, 2.228, 4.958], [7.007, 5.709, 11.074], [11.597, 0.208, 6.697], [8.422, 10.507, 5.176], [3.12, 3.931, 4.409], [9.216, 4.127, 11.379], [4.695, 4.847, 5.618], [0.787, 8.857, 3.606], [11.562, 1.476, 4.488], [1.263, 4.11, 2.897], [2.799, 5.81, 0.635], [9.437, 10.328, 9.109], [0.2, 2.331, 1.94], [11.488, 4.863, 10.728], [8.855, 3.16, 9.34], [0.259, 10.119, 1.205], [10.019, 4.511, 2.054], [1.634, 10.357, 5.235], [5.732, 0.09, 10.14], [10.732, 3.123, 9.139], [9.422, 6.357, 5.307], [10.035, 0.274, 4.909], [7.012, 5.842, 5.606], [1.278, 6.328, 10.714], [11.628, 0.845, 2.583], [9.294, 8.476, 6.311], [5.923, 8.35, 2.21], [10.792, 7.072, 2.292], [5.438, 4.297, 4.162], [6.003, 9.595, 7.402], [3.827, 9.496, 3.359], [10.538, 1.904, 11.289], [5.011, 5.131, 0.237], [5.648, 7.077, 0.579], [3.155, 9.028, 5.358]], "N": [[7.475, 4.537, 1.526], [4.511, 3.156, 9.624], [8.229, 9.545, 1.979], [6.846, 2.206, 8.096], [8.791, 2.192, 1.249], [10.429, 7.448, 3.157], [7.696, 7.724, 4.025], [6.892, 11.786, 0.715], [2.81, 6.499, 4.246], [8.108, 0.347, 3.143], [8.421, 3.219, 3.77], [11.59, 1.425, 1.757], [11.001, 0.523, 9.264], [6.191, 2.248, 2.268], [10.202, 8.779, 11.697], [4.446, 1.274, 7.327], [4.605, 1.535, 0.093], [4.929, 4.164, 0.543], [4.067, 11.515, 5.008], [6.949, 2.91, 10.942], [6.702, 0.594, 5.684], [9.76, 11.453, 0.789], [5.228, 4.789, 3.301], [5.034, 7.297, 4.694], [8.225, 0.628, 9.983], [4.474, 11.651, 2.234], [6.283, 10.205, 3.907], [9.026, 0.39, 7.303]], "Si": [[2.212, 4.525, 7.63], [8.703, 3.241, 5.477], [4.351, 6.269, 3.471], [8.262, 11.226, 1.646], [10.954, 5.743, 9.671], [2.574, 11.414, 9.704], [10.979, 10.33, 0.201], [5.879, 3.953, 1.966], [6.627, 7.234, 5.288], [10.417, 7.991, 10.123], [9.075, 6.683, 3.899], [10.274, 11.482, 6.241], [3.073, 9.112, 0.546], [1.301, 2.438, 7.237], [2.927, 11.236, 1.511], [1.127, 1.728, 5.004], [5.145, 2.683, 8.059], [5.012, 0.966, 5.725], [5.229, 2.953, 11.162], [3.446, 7.603, 5.409], [8.618, 8.546, 0.602], [7.009, 8.912, 3.012], [5.18, 8.257, 11.6], [0.247, 11.112, 9.979], [7.654, 2.175, 9.589], [3.981, 7.413, 9.84], [11.108, 8.927, 3.769], [7.779, 1.473, 6.736], [5.373, 6.486, 8.265], [7.412, 11.338, 4.518], [2.395, 11.592, 5.534], [0.344, 5.98, 7.604], [2.465, 9.115, 10.068], [2.895, 3.935, 9.758], [6.983, 11.463, 10.806], [5.538, 0.887, 1.377], [1.448, 2.552, 10.905], [8.209, 7.958, 9.093], [8.127, 3.475, 0.323], [10.194, 1.332, 0.793], [2.993, 0.937, 11.558], [2.677, 5.89, 10.959], [0.759, 8.187, 6.922], [11.766, 2.064, 9.118], [4.479, 4.684, 7.056], [7.874, 1.992, 2.708], [2.812, 0.691, 7.642], [9.003, 4.778, 8.933], [0.381, 9.013, 9.029], [10.601, 9.133, 6.033], [7.145, 9.168, 10.741], [2.206, 3.168, 3.569], [7.183, 5.925, 9.618], [4.657, 10.673, 3.628], [9.414, 11.787, 8.932], [6.666, 8.256, 7.343], [8.71, 4.657, 2.775]]}}, "structure_relaxed_by_dft": {"cubic_cell_side_angstrom": 11.795, "positions_angstrom": {"H": [[1.877, 11.309, 2.55], [2.404, 8.06, 1.375], [10.153, 3.434, 5.772], [1.865, 6.415, 3.967], [2.975, 2.48, 2.491], [8.44, 7.106, 0.993], [9.038, 4.456, 7.496], [10.624, 10.208, 3.053], [0.821, 3.365, 0.158], [7.957, 4.426, 5.943], [4.305, 6.803, 2.099], [11.276, 5.221, 6.636], [3.48, 7.168, 6.878], [4.866, 2.277, 4.931], [7.033, 5.735, 11.084], [11.622, 0.24, 6.675], [8.452, 10.511, 5.18], [3.127, 3.953, 4.417], [9.223, 4.135, 11.355], [4.675, 4.828, 5.603], [0.755, 8.919, 3.591], [11.552, 1.528, 4.445], [1.27, 4.124, 2.892], [2.781, 5.779, 0.672], [9.394, 10.295, 9.089], [0.26, 2.251, 1.941], [11.457, 4.819, 10.776], [8.911, 3.089, 9.362], [0.225, 10.071, 1.259], [10.037, 4.521, 2.028], [1.682, 10.333, 5.237], [5.688, 0.032, 10.136], [10.727, 3.103, 9.16], [9.478, 6.364, 5.307], [10.037, 0.329, 4.908], [7.034, 5.858, 5.678], [1.265, 6.328, 10.726], [11.62, 0.765, 2.565], [9.241, 8.565, 6.324], [5.895, 8.353, 2.222], [10.794, 7.11, 2.281], [5.45, 4.354, 4.184], [5.967, 9.605, 7.429], [3.8, 9.487, 3.389], [10.545, 1.924, 11.274], [5.052, 5.155, 0.23], [5.722, 7.067, 0.617], [3.281, 9.09, 5.46]], "N": [[7.494, 4.537, 1.542], [4.521, 3.178, 9.623], [8.224, 9.531, 1.975], [6.85, 2.233, 8.072], [8.8, 2.191, 1.239], [10.396, 7.503, 3.128], [7.694, 7.711, 4.034], [6.891, 11.778, 0.695], [2.814, 6.58, 4.263], [8.104, 0.339, 3.127], [8.446, 3.221, 3.758], [11.582, 1.376, 1.759], [10.997, 0.485, 9.256], [6.205, 2.253, 2.26], [10.192, 8.774, 11.679], [4.444, 1.308, 7.299], [4.609, 1.545, 0.089], [4.955, 4.188, 0.54], [4.069, 11.557, 4.984], [6.957, 2.912, 10.943], [6.709, 0.613, 5.666], [9.754, 11.444, 0.76], [5.241, 4.827, 3.307], [5.04, 7.3, 4.727], [8.188, 0.612, 9.949], [4.486, 11.629, 2.22], [6.287, 10.199, 3.913], [9.044, 0.425, 7.299]], "Si": [[2.187, 4.507, 7.65], [8.706, 3.247, 5.47], [4.35, 6.312, 3.478], [8.261, 11.213, 1.632], [10.946, 5.705, 9.706], [2.593, 11.38, 9.69], [10.991, 10.309, 0.213], [5.888, 3.97, 1.979], [6.63, 7.243, 5.317], [10.43, 7.968, 10.116], [9.09, 6.698, 3.908], [10.293, 11.514, 6.232], [3.075, 9.102, 0.547], [1.289, 2.416, 7.225], [2.931, 11.234, 1.498], [1.12, 1.728, 4.985], [5.14, 2.718, 8.043], [5.016, 1.008, 5.691], [5.235, 2.969, 11.166], [3.463, 7.639, 5.47], [8.613, 8.533, 0.599], [7.001, 8.895, 3.017], [5.174, 8.208, 11.628], [0.248, 11.065, 9.967], [7.631, 2.176, 9.579], [3.993, 7.363, 9.864], [11.071, 8.978, 3.76], [7.786, 1.487, 6.724], [5.355, 6.469, 8.252], [7.426, 11.33, 4.514], [2.395, 11.597, 5.531], [0.318, 5.979, 7.618], [2.478, 9.075, 10.063], [2.887, 3.922, 9.774], [6.966, 11.441, 10.791], [5.542, 0.888, 1.375], [1.438, 2.522, 10.888], [8.207, 7.923, 9.086], [8.14, 3.487, 0.321], [10.199, 1.327, 0.774], [3.002, 0.93, 11.531], [2.653, 5.861, 10.993], [0.773, 8.188, 6.882], [11.757, 2.038, 9.103], [4.44, 4.696, 7.037], [7.889, 1.989, 2.701], [2.825, 0.687, 7.652], [8.989, 4.722, 8.943], [0.392, 8.981, 9.014], [10.578, 9.154, 6.045], [7.124, 9.133, 10.746], [2.219, 3.184, 3.563], [7.155, 5.892, 9.613], [4.656, 10.662, 3.633], [9.401, 11.765, 8.923], [6.647, 8.273, 7.367], [8.741, 4.663, 2.774]]}}, "run_times": ["melt and quenches on learned NEPs in LAMMPS, and an anneal on PET-MAD-S 1.6, 6 runs (133 to 134 atoms): 3,921 to 7,629 s each on 4 vCPUs (AMD EPYC, Intel Xeon).", "r²SCAN+rVV10 relaxation in VASP, 6 runs (133 to 134 atoms): 614 to 2,273 s each on 16 vCPUs (AMD EPYC).", "r²SCAN response to a field in VASP, 4 runs (133 to 134 atoms): 770 to 3,996 s each on 16 vCPUs (AMD EPYC, Intel Xeon).", "r²SCAN+rVV10 force constants in VASP, 4 runs (133 to 134 atoms): 616 to 1,316 s each on 16 vCPUs (AMD EPYC, Intel Xeon).", "r²SCAN+rVV10 elastic constants in VASP, 6 runs (133 to 134 atoms): 1,033 to 2,643 s each on 16 vCPUs (AMD EPYC, Intel Xeon).", "HSE06 levels in VASP, 4 runs (133 to 134 atoms): 128 to 177 s each on 16 vCPUs (AMD EPYC, Intel Xeon).", "r²SCAN optical spectrum in VASP, 4 runs (133 to 134 atoms): 441 to 820 s each on 16 vCPUs (AMD EPYC, Intel Xeon)."]}